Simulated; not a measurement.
{"formula": "CuTiO3", "space_group": "P-1", "property": "infrared spectrum", "method": {"name": "r²SCAN, from the harmonic vibrations at Γ and the Born charges, with those charges from Berry phases, and with the electronic permittivity in HSE06", "program": "dft", "known_error": "In our tests of r²SCAN on 200 measured infrared and Raman lines of 41 crystals, half of the frequencies were within 1.6% and nine in ten within 7%, soft ones worst, but no intensity was compared with a measurement; none of those tests was on a magnet."}, "notes": ["In our tests HSE06's electronic permittivity was 5% below the measured one in MnO, and 7 to 25% below PBEsol+U's in four oxides.", "By symmetry, the optical modes are 15Ag, seen in Raman spectra alone; and 12Au, seen in infrared spectra alone.", "Only a few kinds of bond are examined in naming a mode's motion, so it may also stretch others.", "The lines are at their harmonic, transverse frequencies. Stability away from Γ wasn't calculated. Intensities are areas, averaged over directions and for a mole of the formula as it's written. A relative one has the largest as 100, and is null where symmetry forbids the line. Only the main shares of the kinetic energy are given.", "The remaining notes are on the crystal's structure and ground state.", "r²SCAN can choose the wrong magnetic order, or give one to a crystal that really has none."], "caution": "Some of these results are doubtful; see the notes after them.", "structure": {"cell": {"a": 4.893, "b": 5.1, "c": 5.256, "alpha": 65.58, "beta": 88.07, "gamma": 63.66}, "sites": [["Cu", "2i", 0.1475, 0.2056, 0.4499], ["Ti", "2i", 0.3532, 0.791, 0.0546], ["O", "2i", 0.0454, 0.0026, 0.2476], ["O", "2i", 0.3128, 0.2398, 0.7609], ["O", "2i", 0.3889, 0.3765, 0.2067]], "relaxed_in": "r²SCAN", "starting_structure": "a calculated one from the Alexandria database"}, "values": {"infrared_active_lines": 12, "strongest_line_cm-1": 612, "its_intensity_km_per_mol": 1031, "total_intensity_km_per_mol": 6311, "highest_polar_longitudinal_frequency_cm-1": 852, "lines": [{"frequency_cm-1": 127, "symmetry": "Ag", "relative_intensity": null, "raman_active": true, "kinetic_energy": "Cu 83%"}, {"frequency_cm-1": 131, "symmetry": "Au", "relative_intensity": 11, "raman_active": false, "kinetic_energy": "Cu 56%, O 27%, Ti 17%"}, {"frequency_cm-1": 169, "symmetry": "Ag", "relative_intensity": null, "raman_active": true, "kinetic_energy": "O 43%, Cu 38%, Ti 19%"}, {"frequency_cm-1": 217, "symmetry": "Ag", "relative_intensity": null, "raman_active": true, "kinetic_energy": "Ti 58%, Cu 36%"}, {"frequency_cm-1": 226, "symmetry": "Ag", "relative_intensity": null, "raman_active": true, "kinetic_energy": "Cu 75%, Ti 17%"}, {"frequency_cm-1": 231, "symmetry": "Au", "relative_intensity": 65, "raman_active": false, "kinetic_energy": "Ti 46%, O 43%", "motion": "stretches Ti–O"}, {"frequency_cm-1": 248, "symmetry": "Ag", "relative_intensity": null, "raman_active": true, "kinetic_energy": "O 49%, Cu 31%, Ti 20%"}, {"frequency_cm-1": 280, "symmetry": "Au", "relative_intensity": 13, "raman_active": false, "kinetic_energy": "O 54%, Cu 38%"}, {"frequency_cm-1": 291, "symmetry": "Au", "relative_intensity": 76, "raman_active": false, "kinetic_energy": "Ti 47%, O 31%, Cu 22%", "motion": "stretches Ti–O"}, {"frequency_cm-1": 300, "symmetry": "Ag", "relative_intensity": null, "raman_active": true, "kinetic_energy": "O 93%"}, {"frequency_cm-1": 307, "symmetry": "Au", "relative_intensity": 54, "raman_active": false, "kinetic_energy": "O 82%"}, {"frequency_cm-1": 327, "symmetry": "Ag", "relative_intensity": null, "raman_active": true, "kinetic_energy": "O 61%, Ti 39%", "motion": "stretches Ti–O"}, {"frequency_cm-1": 365, "symmetry": "Au", "relative_intensity": 44, "raman_active": false, "kinetic_energy": "O 62%, Ti 26%"}, {"frequency_cm-1": 369, "symmetry": "Ag", "relative_intensity": null, "raman_active": true, "kinetic_energy": "Ti 51%, O 31%, Cu 18%"}, {"frequency_cm-1": 377, "symmetry": "Ag", "relative_intensity": null, "raman_active": true, "kinetic_energy": "O 85%"}, {"frequency_cm-1": 387, "symmetry": "Au", "relative_intensity": 27, "raman_active": false, "kinetic_energy": "O 72%, Cu 22%", "motion": "stretches Cu–O"}, {"frequency_cm-1": 421, "symmetry": "Ag", "relative_intensity": null, "raman_active": true, "kinetic_energy": "O 74%, Ti 24%"}, {"frequency_cm-1": 443, "symmetry": "Au", "relative_intensity": 93, "raman_active": false, "kinetic_energy": "O 84%", "motion": "stretches Ti–O"}, {"frequency_cm-1": 459, "symmetry": "Ag", "relative_intensity": null, "raman_active": true, "kinetic_energy": "O 88%", "motion": "stretches Ti–O and Cu–O"}, {"frequency_cm-1": 489, "symmetry": "Ag", "relative_intensity": null, "raman_active": true, "kinetic_energy": "O 73%, Ti 22%", "motion": "stretches Ti–O"}, {"frequency_cm-1": 493, "symmetry": "Au", "relative_intensity": 5, "raman_active": false, "kinetic_energy": "O 91%", "motion": "stretches Cu–O and Ti–O"}, {"frequency_cm-1": 496, "symmetry": "Au", "relative_intensity": 88, "raman_active": false, "kinetic_energy": "O 79%, Ti 19%", "motion": "stretches Ti–O and Cu–O"}, {"frequency_cm-1": 604, "symmetry": "Ag", "relative_intensity": null, "raman_active": true, "kinetic_energy": "O 97%", "motion": "stretches Ti–O and Cu–O"}, {"frequency_cm-1": 612, "symmetry": "Au", "relative_intensity": 100, "raman_active": false, "kinetic_energy": "O 89%", "motion": "stretches Ti–O and Cu–O"}, {"frequency_cm-1": 649, "symmetry": "Ag", "relative_intensity": null, "raman_active": true, "kinetic_energy": "O 86%", "motion": "stretches Ti–O and Cu–O"}, {"frequency_cm-1": 706, "symmetry": "Au", "relative_intensity": 36, "raman_active": false, "kinetic_energy": "O 95%", "motion": "stretches Ti–O"}, {"frequency_cm-1": 734, "symmetry": "Ag", "relative_intensity": null, "raman_active": true, "kinetic_energy": "O 98%", "motion": "stretches Cu–O and Ti–O"}]}, "ground_state": {"method": "r²SCAN", "program": "dft", "energy_above_hull_meV_per_atom": 50, "magnetic_order": "antiferromagnetic"}, "notes_on_the_results": {"notes": ["The second strongest line, at 443 cm⁻¹, is 93% as strong as the strongest, so a small error could make them change places.", "The Born charges, as means over directions and each element's atoms, are 2.21 for Cu, 5.44 for Ti and −2.55 for O. A line's dipole needn't follow from the mean Born charges, since their principal values run from 1.62 to 2.56 for Cu, from 4.12 to 6.58 for Ti and from −4.19 to −1.06 for O.", "The remaining notes are on the crystal's structure and ground state.", "Without a U, the gap in r²SCAN of a compound with moments on an open d shell can be several times too narrow."]}, "run_times": {"this_property": ["r²SCAN finite-difference Γ-point phonons with their ground state (20 atoms, 120 k-points, spin-polarised): 45 min on 16 vCPUs (AMD EPYC).", "r²SCAN single point with Berry-phase polarisation, 31 runs (20 atoms, 245 k-points, spin-polarised): 3.4 to 6.3 min each on 16 vCPUs (AMD EPYC), summing to 2.2 h.", "HSE06 single point (20 atoms, 40 k-points, spin-polarised): 41 s on 16 vCPUs (AMD EPYC).", "HSE06 DFPT permittivity and Born charges with their ground state (20 atoms, 40 k-points, spin-polarised): 20 min on 32 vCPUs (AMD EPYC).", "Together these used 58 vCPU-hours."]}}